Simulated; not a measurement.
{"formula": "Gd2MoO3(SeO3)3", "space_group": "P-1", "property": "electric field gradients and quadrupole couplings", "method": {"name": "r²SCAN", "program": "dft", "known_error": "In our tests on 74 crystals, none a known magnet or with a U, 83 quadrupole couplings lay typically 10% from the measured ones, but small ones can be far off, and in four salts with nearly degenerate d orbitals Fe's Mössbauer splittings were mostly 1.6 to 3 times too large."}, "notes": ["The gradients are for atoms at rest. Vzz is the tensor's principal value of largest size. A coupling is the size of eQVzz/h, for the isotope's tabulated quadrupole moment Q (Stone, IAEA, INDC(NDS)-0833, 2021). A site's number counts its element's sites in the structure's order.", "Spin–orbit coupling is left out, which can move the gradients at and beside Gd. In our tests it moved some heavy elements' by next to nothing, and Bi's in Bi₂Se₃ by over half.", "The gradient at Gd1 and Gd2 is less sure than the known error says: in our tests on three metals, Gd's was 0.4 to 1.6 times the measured one.", "The gradients are those of the magnetic state, whose order, uneven filling of the orbitals or slight distortion can give a site a gradient or an asymmetry that the structure's symmetry forbids. Where it makes a site's atoms differ, the largest is given. An NQR line leaves out the hyperfine field of that order, which would split it.", "The remaining notes are on the crystal's structure and ground state.", "In a wide-gap oxide of Ti, V, Nb, Ta, Mo or W, the gap in r²SCAN is typically 0 to 15% below the measured edge of absorption, by our tests.", "r²SCAN can choose the wrong magnetic order, or give one to a crystal that really has none."], "caution": "The crystal's structure or ground state is in some doubt; see the notes after the results.", "structure": {"cell": {"a": 6.574, "b": 7.137, "c": 10.891, "alpha": 85.13, "beta": 73.03, "gamma": 86.4}, "sites": [["Gd", "2i", 0.2043, 0.1802, 0.1668], ["Gd", "2i", 0.2684, 0.3601, 0.4897], ["Mo", "2i", 0.2787, 0.1093, 0.7927], ["Se", "2i", 0.2016, 0.6602, 0.2168], ["Se", "2i", 0.2116, 0.8601, 0.5078], ["Se", "2i", 0.3398, 0.6411, 0.8592], ["O", "2i", 0.0393, 0.1901, 0.3933], ["O", "2i", 0.0573, 0.8694, 0.1972], ["O", "2i", 0.0835, 0.601, 0.3803], ["O", "2i", 0.1005, 0.4997, 0.15], ["O", "2i", 0.1788, 0.8315, 0.8208], ["O", "2i", 0.2139, 0.1682, 0.9517], ["O", "2i", 0.2808, 0.0364, 0.5842], ["O", "2i", 0.307, 0.3254, 0.7008], ["O", "2i", 0.3557, 0.6638, 0.5416], ["O", "2i", 0.4306, 0.3457, 0.2677], ["O", "2i", 0.4444, 0.7326, 0.9629], ["O", "2i", 0.455, 0.9735, 0.2345]], "relaxed_in": "r²SCAN", "starting_structure": "a measured one from the Crystallography Open Database"}, "values": {"sites": {"Gd1": {"Vzz_1e21_V_per_m2": 5.64, "asymmetry": 0.19, "isotope": "155Gd", "quadrupole_coupling_size_MHz": 173, "highest_NQR_line_MHz": 87.2}, "Gd2": {"Vzz_1e21_V_per_m2": 11.4, "asymmetry": 0.21, "isotope": "155Gd", "quadrupole_coupling_size_MHz": 351, "highest_NQR_line_MHz": 177}, "Mo": {"Vzz_1e21_V_per_m2": 10.0, "asymmetry": 0.74, "isotope": "95Mo", "quadrupole_coupling_size_MHz": 5.33, "highest_NQR_line_MHz": 1.47}, "Se1": {"Vzz_1e21_V_per_m2": -37.2, "asymmetry": 0.24}, "Se2": {"Vzz_1e21_V_per_m2": -35.7, "asymmetry": 0.08}, "Se3": {"Vzz_1e21_V_per_m2": -38.3, "asymmetry": 0.19}, "O1": {"Vzz_1e21_V_per_m2": 13.7, "asymmetry": 0.16, "Vzz_axis": "towards a neighbouring Se", "isotope": "17O", "quadrupole_coupling_size_MHz": 8.47, "highest_NQR_line_MHz": 2.53}, "O2": {"Vzz_1e21_V_per_m2": 13.7, "asymmetry": 0.31, "Vzz_axis": "towards a neighbouring Se", "isotope": "17O", "quadrupole_coupling_size_MHz": 8.51, "highest_NQR_line_MHz": 2.51}, "O3": {"Vzz_1e21_V_per_m2": 13.1, "asymmetry": 0.19, "Vzz_axis": "towards a neighbouring Se", "isotope": "17O", "quadrupole_coupling_size_MHz": 8.09, "highest_NQR_line_MHz": 2.41}, "O4": {"Vzz_1e21_V_per_m2": 14.4, "asymmetry": 0.18, "Vzz_axis": "towards a neighbouring Se", "isotope": "17O", "quadrupole_coupling_size_MHz": 8.92, "highest_NQR_line_MHz": 2.66}, "O5": {"Vzz_1e21_V_per_m2": 13.2, "asymmetry": 0.38, "Vzz_axis": "towards a neighbouring Se", "isotope": "17O", "quadrupole_coupling_size_MHz": 8.18, "highest_NQR_line_MHz": 2.39}, "O6": {"Vzz_1e21_V_per_m2": -1.87, "asymmetry": 0.42, "Vzz_axis": "at 84° to its shortest bond (to Mo)", "isotope": "17O", "quadrupole_coupling_size_MHz": 1.16, "highest_NQR_line_MHz": 0.336}, "O7": {"Vzz_1e21_V_per_m2": 13.8, "asymmetry": 0.17, "Vzz_axis": "towards a neighbouring Se", "isotope": "17O", "quadrupole_coupling_size_MHz": 8.52, "highest_NQR_line_MHz": 2.54}, "O8": {"Vzz_1e21_V_per_m2": 2.22, "asymmetry": 0.27, "Vzz_axis": "at 35° to its shortest bond (to Mo)", "isotope": "17O", "quadrupole_coupling_size_MHz": 1.37, "highest_NQR_line_MHz": 0.406}, "O9": {"Vzz_1e21_V_per_m2": 13.7, "asymmetry": 0.3, "Vzz_axis": "towards a neighbouring Se", "isotope": "17O", "quadrupole_coupling_size_MHz": 8.5, "highest_NQR_line_MHz": 2.51}, "O10": {"Vzz_1e21_V_per_m2": 13.7, "asymmetry": 0.09, "Vzz_axis": "towards a neighbouring Se", "isotope": "17O", "quadrupole_coupling_size_MHz": 8.49, "highest_NQR_line_MHz": 2.54}, "O11": {"Vzz_1e21_V_per_m2": 13.8, "asymmetry": 0.1, "Vzz_axis": "towards a neighbouring Se", "isotope": "17O", "quadrupole_coupling_size_MHz": 8.53, "highest_NQR_line_MHz": 2.55}, "O12": {"Vzz_1e21_V_per_m2": 2.32, "asymmetry": 0.44, "Vzz_axis": "at 50° to its shortest bond (to Mo)", "isotope": "17O", "quadrupole_coupling_size_MHz": 1.44, "highest_NQR_line_MHz": 0.417}}}, "ground_state": {"method": "r²SCAN", "program": "dft", "energy_above_hull_meV_per_atom": 0, "magnetic_order": "antiferromagnetic", "kind_of_order_is_decided_in_this_method": false}, "notes_on_the_results": {"notes": ["By Löwdin's projections, O11's p orbital along the axis of Vzz holds 1.40 electrons, and the two across it 1.77 each on average; O4's p orbital along the axis of Vzz holds 1.39 electrons, and the two across it 1.78 each on average; O7's p orbital along the axis of Vzz holds 1.41 electrons, and the two across it 1.79 each on average. These counts move charge from anions to cations, so they compare only between sites with like neighbours, and to about 0.03 electron. In our tests such counts followed large changes of a gradient, but not always those of about 10%.", "The remaining notes are on the crystal's structure and ground state.", "The magnetic order is undecided, since the lowest states are too close to rank with confidence."]}, "run_times": {"this_property": ["r²SCAN single point with electric field gradients (36 atoms, 90 k-points, spin-polarised): 5.3 min on 16 vCPUs (AMD EPYC).", "r²SCAN single point (36 atoms, 90 k-points, spin-polarised): 6.0 min on 16 vCPUs (AMD EPYC).", "Together these used 3.0 vCPU-hours."]}}